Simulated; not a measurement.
{"formula": "LiSr3TaO6", "space_group": "R-3c", "property": "Seebeck coefficient against doping and temperature", "of": {"carriers": "electrons"}, "method": {"name": "Boltzmann equation at a constant relaxation time, on r²SCAN's bands with spin–orbit coupling", "program": "The DFT code and BoltzTraP2 26.3.1", "known_error": "In our only tests with gaps over 1 eV in r²SCAN, on three oxides and TiCoSb, whose gaps reach 2.2 eV, it fell short of all 14 measured coefficients, typically by a third."}, "notes": ["BoltzTraP2 interpolated the bands from 108 k-points that symmetry leaves distinct, and misses further points near the edges by about 1 meV.", "Each mass is that of one parabolic band with as many electrons and the same conductivity or Seebeck coefficient.", "The values without an axis are for grains of all orientations side by side.", "While one sign of carrier conducts, the coefficient depends on how the relaxation time changes with energy, and not on its length. The second set of values has scattering in proportion to the density of states, which in doped crystals missed measurements by more, nearly always falling short, and sometimes had the wrong sign.", "The highest power factor is sought among the dopings of 10¹⁷ to 10²¹ per cm³ that give the coefficient the carriers' own sign, and leave the Fermi level within 0.5 eV of the gap.", "Doping only moves the Fermi level in the static crystal's bands, which is crude at 10²¹ per cm³. Phonon drag and polarons are left out, and whether the crystal can be so doped or so heated isn't calculated.", "The remaining notes are on the crystal's structure and ground state.", "In a wide-gap oxide of Ti, V, Nb, Ta, Mo or W, the gap in r²SCAN is typically 0 to 15% below the measured edge of absorption, by our tests."], "structure": {"cell": {"a": 9.81, "c": 11.176}, "sites": [["Li", "6a", 0, 0, 0.25], ["Sr", "18e", 0.3521, 0, 0.25], ["Ta", "6b", 0, 0, 0], ["O", "36f", 0.0246, 0.1761, 0.3957]], "relaxed_in": "r²SCAN", "starting_structure": "a calculated one from the Materials Project"}, "values": {"net_doping_per_cm3": [1e+18, 1e+19, 1e+20, 1e+21], "seebeck_coefficient_microvolt_per_K": {"300 K": [-630, -432, -242, -89], "600 K": [-716, -518, -322, -133], "900 K": [-750, -552, -354, -156]}, "seebeck_coefficient_with_scattering_by_density_of_states_microvolt_per_K": {"300 K": [-558, -361, -173, -44], "600 K": [-661, -463, -269, -103], "900 K": [-716, -518, -322, -138]}, "seebeck_coefficient_by_axis_microvolt_per_K": {"a": {"300 K": [-621, -423, -230, -67], "600 K": [-698, -499, -302, -113], "900 K": [-736, -537, -339, -145]}, "c": {"300 K": [-640, -442, -252, -106], "600 K": [-732, -534, -337, -146], "900 K": [-761, -562, -364, -163]}}, "conductivity_over_relaxation_time_1e18_per_ohm_m_s": {"300 K": [0.023, 0.23, 2.3, 18], "600 K": [0.018, 0.18, 1.8, 15], "900 K": [0.014, 0.14, 1.4, 12]}, "conductivity_over_relaxation_time_by_axis_1e18_per_ohm_m_s": {"a": {"300 K": [0.018, 0.18, 1.7, 12], "600 K": [0.012, 0.12, 1.2, 8.9], "900 K": [0.0089, 0.089, 0.87, 7.1]}, "c": {"300 K": [0.035, 0.35, 3.4, 30], "600 K": [0.03, 0.3, 2.9, 27], "900 K": [0.025, 0.25, 2.5, 23]}}, "fermi_level_above_the_conduction_band_bottom_eV": {"300 K": [-0.12, -0.06, 0.0, 0.1], "600 K": [-0.31, -0.19, -0.07, 0.08], "900 K": [-0.52, -0.34, -0.16, 0.04]}, "conductivity_mass_in_electron_masses": {"300 K": [1.2, 1.2, 1.2, 1.6], "600 K": [1.6, 1.6, 1.6, 1.9], "900 K": [2.0, 2.0, 2.0, 2.3]}, "seebeck_mass_in_electron_masses": {"300 K": [2.9, 2.9, 2.9, 3.1], "600 K": [2.8, 2.8, 2.8, 2.6], "900 K": [2.4, 2.4, 2.4, 2.2]}, "highest_power_factor_over_relaxation_time_1e10_W_per_m_K2_s": {"300 K": 17, "600 K": 29, "900 K": 32}, "doping_at_that_power_factor_per_cm3": {"300 K": 4e+20, "600 K": 6e+20, "900 K": 7e+20}, "seebeck_coefficient_at_that_power_factor_microvolt_per_K": {"300 K": -142, "600 K": -179, "900 K": -189}, "gap_of_these_bands_eV": 4.34}, "ground_state": {"method": "r²SCAN", "program": "dft", "energy_above_hull_meV_per_atom": 0, "magnetic_order": "none"}, "notes_on_the_results": {"notes": ["The bands have a gap of 4.34 eV, against a gap of 4.35 eV without spin–orbit coupling.", "Within 0.3 eV of their bottom, the conduction bands have minima at the zone-boundary point k = (0.5, 0.5, 0) (3 valleys), at Γ (one valley, 0.02 eV higher) and at Γ (one valley, 0.24 eV higher). Here k is in the reciprocal axes of the conventional cell. Valleys with a barrier of under 15 meV between them count as one."]}, "run_times": {"this_property": ["r²SCAN+SOC single point with band energies, 3 runs (22 atoms, 32 k-points): from 20 s (bands at 14 k-points) to 96 s (bands at 99 k-points) on 16 vCPUs (Intel Xeon), summing to 2.5 min.", "BoltzTraP2, band interpolation and Boltzmann transport (22 atoms, 22 bands, 108 irreducible k-points): 4 s on 4 vCPUs (AMD EPYC).", "BoltzTraP2, band interpolation and search for valleys (22 atoms, 22 bands, 108 irreducible k-points): 2 s on 4 vCPUs (AMD EPYC).", "Together these used 40 vCPU-minutes."]}}